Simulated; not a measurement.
{"formula": "MgCd3Te4", "space_group": "P-43m", "property": "Seebeck coefficient against doping and temperature", "of": {"carriers": "electrons"}, "method": {"name": "Boltzmann equation at a constant relaxation time, on r²SCAN's bands with spin–orbit coupling and without rVV10", "program": "The DFT code and BoltzTraP2 26.3.1"}, "notes": ["BoltzTraP2 interpolated the bands from 60 k-points that symmetry leaves distinct, and misses further points near the edges by about 1 meV.", "Each mass is that of one parabolic band with as many electrons and the same conductivity or Seebeck coefficient.", "While one sign of carrier conducts, the coefficient depends on how the relaxation time changes with energy, and not on its length. The second set of values has scattering in proportion to the density of states, which in doped crystals missed measurements by more, nearly always falling short, and sometimes had the wrong sign.", "Doping only moves the Fermi level in the static crystal's bands, which is crude at 10²¹ per cm³. Phonon drag and polarons are left out, and whether the crystal can be so doped or so heated isn't calculated.", "The remaining notes are on the crystal's structure and ground state.", "The gap in r²SCAN+rVV10 is typically 20 to 30% too narrow, by our tests.", "With spin–orbit coupling a gap in r²SCAN+rVV10 is usually too narrow, so it needn't be nearer the real one than the gap without."], "caution": "Some of these results are doubtful; see the notes after them.", "structure": {"cell": {"a": 6.496}, "sites": [["Mg", "1a", 0, 0, 0], ["Cd", "3c", 0, 0.5, 0.5], ["Te", "4e", 0.2472, 0.2472, 0.2472]], "relaxed_in": "r²SCAN+rVV10", "starting_structure": "an ordered model of a disordered alloy, made by putting other elements into a structure from the Materials Project or the Crystallography Open Database and relaxing it with the learned potential PET-OMat"}, "values": {"net_doping_per_cm3": [1e+18, 1e+19, 1e+20, 1e+21], "seebeck_coefficient_microvolt_per_K": {"300 K": [-232, -82, -23, null], "600 K": [-323, -146, -47, null], "900 K": [-380, -195, -76, null]}, "seebeck_coefficient_with_scattering_by_density_of_states_microvolt_per_K": {"300 K": [-182, -47, -3, null], "600 K": [-265, -94, -6, null], "900 K": [-316, -134, -12, null]}, "conductivity_over_relaxation_time_1e18_per_ohm_m_s": {"300 K": [0.21, 1.9, 12, null], "600 K": [0.19, 1.8, 12, null], "900 K": [0.17, 1.6, 12, null]}, "undoped_seebeck_coefficient_microvolt_per_K": {"900 K": -509}, "undoped_seebeck_coefficient_with_scattering_by_density_of_states_microvolt_per_K": {"900 K": -782}, "undoped_conductivity_over_relaxation_time_1e18_per_ohm_m_s": {"900 K": 0.00075}, "undoped_carriers_of_each_sign_per_cm3": {"900 K": 3500000000000000.0}, "fermi_level_above_the_conduction_band_bottom_eV": {"300 K": [0.0, 0.12, 0.46, null], "600 K": [-0.06, 0.1, 0.45, null], "900 K": [-0.15, 0.06, 0.43, null]}, "conductivity_mass_in_electron_masses": {"300 K": [0.14, 0.15, 0.23, null], "600 K": [0.15, 0.16, 0.23, null], "900 K": [0.16, 0.17, 0.24, null]}, "seebeck_mass_in_electron_masses": {"300 K": [0.13, 0.13, 0.16, null], "600 K": [0.13, 0.14, 0.17, null], "900 K": [0.14, 0.14, 0.19, null]}, "highest_power_factor_over_relaxation_time_1e10_W_per_m_K2_s": {"300 K": 1.4, "600 K": 3.8, "900 K": 7.3}, "doping_at_that_power_factor_per_cm3": {"300 K": 4e+18, "600 K": 1e+19, "900 K": 1e+20}, "seebeck_coefficient_at_that_power_factor_microvolt_per_K": {"300 K": -132, "600 K": -136, "900 K": -71}, "with_a_coefficient_of_at_least_100_microvolt_per_K": {"highest_power_factor_over_relaxation_time_1e10_W_per_m_K2_s": {"900 K": 6.9}, "doping_at_that_power_factor_per_cm3": {"900 K": 3e+19}, "seebeck_coefficient_at_that_power_factor_microvolt_per_K": {"900 K": -132}}, "gap_of_these_bands_eV": 1.41}, "ground_state": {"method": "r²SCAN+rVV10", "program": "dft", "energy_above_hull_meV_per_atom": 2, "magnetic_order": "none"}, "notes_on_the_results": {"notes": ["The bands have a gap of 1.41 eV, against a gap of 1.67 eV without spin–orbit coupling.", "Within 0.3 eV of their bottom, the conduction bands have minima at Γ (one valley).", "The undoped values hang on the gap, and the coefficient above all on the assumption that electrons and holes have the same relaxation time. At 900 K they hold only for a perfect crystal, since a real one's defects can outnumber so few carriers. At 900 K the coefficient can be tens of μV/K off, since the sums count no state over 18 kT from the Fermi level. At 300 and 600 K the gap is too wide for the sums to give them.", "A null Seebeck coefficient at one doping is where the Fermi level would lie over 0.5 eV beyond the gap, which wasn't calculated.", "The highest power factor is sought among the dopings of 10¹⁷ to 10²¹ per cm³ that give the coefficient the carriers' own sign, and leave the Fermi level within 0.5 eV of the gap. At 900 K it is still rising at one of those limits. At 900 K its coefficient is under 100 μV/K in size, so the carriers' own conduction of heat would leave a poor thermoelectric."], "on_the_method": {"known_error": "In our only tests with gaps over 1 eV in r²SCAN, on three oxides and TiCoSb, whose gaps reach 2.2 eV, it fell short of all 14 measured coefficients, typically by a third."}}, "run_times": {"this_property": ["r²SCAN single point, 2 runs (8 atoms): 6 s (32 k-points) and 10 s (128 k-points) on 4 vCPUs (AMD EPYC).", "r²SCAN single point with band energies, 2 runs (8 atoms, 32 k-points): 8 s (bands at 8 k-points) and 9 s (bands at 19 k-points) on 4 vCPUs (AMD EPYC).", "r²SCAN+SOC single point with band energies, 3 runs (8 atoms, 32 k-points): from 14 s (bands at 14 k-points) to 22 s (bands at 46 k-points) on 16 vCPUs (AMD EPYC), summing to 50 s.", "r²SCAN+SOC single point with band energies (8 atoms, 32 k-points, bands at 10 k-points): 29 s on 4 vCPUs (AMD EPYC).", "BoltzTraP2, band interpolation and Boltzmann transport (8 atoms, 16 bands, 60 irreducible k-points): 7 s on 4 vCPUs (AMD EPYC).", "BoltzTraP2, band interpolation and search for valleys (8 atoms, 16 bands, 60 irreducible k-points): 5 s on 4 vCPUs (AMD EPYC).", "Together these used 18 vCPU-minutes."]}}